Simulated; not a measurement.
{"formula": "Ba2Ag2TeSF2", "space_group": "P4mm", "property": "refractive index and optical absorption", "method": {"name": "r²SCAN by independent particles, moved to HSE06's gap, without excitons, local fields, phonons or spin–orbit coupling", "program": "dft", "known_error": "In our tests on 54 crystals with direct gaps over 1.2 eV, it missed the refractive index measured below the gap by 3% on average, while Abbe numbers were about a quarter too high, and absorption near the edge was often only half the measured."}, "notes": ["If p, d or f levels of Te form a band edge, spin–orbit coupling mixes them, which can shrink the spread between polarisations.", "The onsets share the error of HSE06's gap. In our tests on 80 compounds of Cu or Ag, HSE06 missed the measured gap by 0.35 eV on average, and was usually too narrow.", "The remaining notes are on the crystal's structure and ground state.", "r²SCAN puts Cu's and Ag's filled d levels too high, so such a compound's gap is typically 0.6 to 1.1 eV too narrow, and can close.", "With spin–orbit coupling a gap in r²SCAN is usually too narrow, so it needn't be nearer the real one than the gap without."], "caution": "Some of these results are doubtful; see the notes after them.", "values": {"refractive_index_at_long_wavelengths": 2.32, "electronic_permittivity": 5.39, "refractive_index_at_589_nm": 2.5, "refractive_index_at_589_nm_by_polarisation": {"across c": 2.53, "along c": 2.44}, "birefringence_at_long_wavelengths": 0.034, "birefringence_at_589_nm": 0.087, "abbe_number": null, "onset_of_direct_absorption_at_1_per_μm_eV": 2.3, "onset_above_band_gap_eV": 0.06, "onset_of_direct_absorption_at_10_per_μm_eV": 3.31, "direct_absorption_at_589_nm_per_μm": 0, "efficiency_of_an_ideal_solar_cell_0.5_μm_thick_by_direct_absorption_percent": 15.2}, "structure": {"cell": {"a": 4.389, "c": 9.609}, "sites": [["Ag", "2c", 0.5, 0, 0], ["Ba", "1a", 0, 0, 0.3124], ["Ba", "1b", 0.5, 0.5, 0.6223], ["Te", "1a", 0, 0, 0.8064], ["S", "1b", 0.5, 0.5, 0.1673], ["F", "2c", 0.5, 0, 0.4706]], "relaxed_in": "r²SCAN", "starting_structure": "a calculated one from the Open Quantum Materials Database"}, "ground_state": {"method": "r²SCAN", "program": "dft", "energy_above_hull_meV_per_atom": 12, "magnetic_order": "none"}, "notes_on_the_results": {"notes": ["Every transition is moved up by 0.46 eV, which makes the least direct gap 2.25 eV, as in HSE06. That is also its band gap.", "The transition across r²SCAN's least direct gap, at Γ, is allowed: its Kane energy 2|p|²/m is 1.74 eV, as a mean over polarisations (2.6 across c and 0.00 along c). That is summed over the 2 transitions within about 0.03 eV of the lowest.", "Some polarisation reaches 1 per μm at 2.28 eV, and at 3.17 eV all of them do, a spread of 0.89 eV. By axis, it is first reached at 2.28 eV across c and 3.17 eV along c.", "Up to 9 eV, the mean ε₂, smoothed, has peaks of 7.0 at 4.5 eV, 7.8 at 5.4 eV and 5.7 at 7.5 eV.", "The mean index rises by 0.1484 from 656 to 486 nm, for an Abbe number of 10.1, which doesn't count, since the crystal absorbs at or near those wavelengths.", "Sunlight (AM1.5G) offers 9.8 mA/cm² above the band gap of 2.25 eV, of which a film 500 nm thick on a mirror, with no reflection at its front, absorbs 8.5. With only the radiative loss of a perfect absorber with that gap, a film's efficiency would be 15.2%.", "Spin–orbit coupling, which is left out, narrows the least direct gap by 0.18 eV, and may move the onsets by as much. The absorption at 589 nm could then be much stronger."]}, "run_times": {"this_property": ["HSE06 single point (8 atoms, 64 k-points): 17 s on 16 vCPUs (AMD EPYC).", "r²SCAN single point with independent-particle optics, 2 runs (8 atoms, 100 k-points): 13 s (1 k-point for the optics, 25 empty bands) and 2.5 min (45 empty bands) on 4 vCPUs (AMD EPYC).", "Together these used 16 vCPU-minutes."]}}